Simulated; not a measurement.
{"formula": "Rb2HgPdCl6", "space_group": "I4/mmm", "property": "spin–orbit splittings at the band edges", "method": {"name": "r²SCAN with spin–orbit coupling", "program": "dft", "known_error": "In our tests on 11 semiconductors with no atom heavier than tellurium, r²SCAN's split-off energies were typically 5% under the measured ones (in Carrier and Wei, arXiv:cond-mat/0403409), while its gaps are usually too narrow, and its spin splittings have had only one test against measurement (Sakano et al., arXiv:1205.3005)."}, "notes": ["The bands, and so the gap, were made self-consistent with spin–orbit coupling, with no atom moved.", "The crystal has an inversion, which with time reversal keeps every level twofold, so no band's spins are split.", "Coordinates of k are in the reciprocal axes of the conventional cell."], "caution": "The crystal's structure or ground state is in some doubt; see the notes after the results.", "values": {"r²SCAN_gap_without_the_coupling_eV": 0.89, "r²SCAN_gap_with_the_coupling_eV": 0.89, "valence_top_at": "near k = (0.01, 0, 0.27)", "conduction_bottom_at": "zone-boundary point k = (0.5, 0.5, 0.5)", "valence_spin_splitting_meV": 0, "valence_spin_splitting_coefficient_α_eV_Å": 0, "conduction_spin_splitting_meV": 0, "conduction_spin_splitting_coefficient_α_eV_Å": 0}, "structure": {"cell": {"a": 7.3, "c": 10.451}, "sites": [["Rb", "4d", 0, 0.5, 0.25], ["Hg", "2a", 0, 0, 0], ["Pd", "2b", 0, 0, 0.5], ["Cl", "4e", 0, 0, 0.2266], ["Cl", "8h", 0.2752, 0.2752, 0]], "relaxed_in": "r²SCAN+rVV10", "starting_structure": "a calculated one, made by putting other elements into a structure from the Materials Project or the Crystallography Open Database and relaxing it with the learned potential PET-OMat"}, "ground_state": {"method": "r²SCAN+rVV10", "program": "dft", "energy_above_hull_meV_per_atom": 21, "magnetic_order": "none"}, "notes_on_the_results": {"notes": ["Without the coupling, neither edge is a threefold level that lies clear of the other bands, so no split-off energy is given.", "The remaining notes are on the crystal's structure and ground state.", "In our tests on compounds of Rh, Ir, Pd, Pt or Au with oxygen or a halogen, so narrow a gap in r²SCAN+rVV10 was typically 45 to 65% narrower than HSE06's, which may itself be too wide."]}, "run_times": {"this_property": ["r²SCAN single point, 2 runs (10 atoms): 5 s (75 k-points) and 6 s (5×5×5 k-mesh) on 4 vCPUs (AMD EPYC).", "r²SCAN single point with band energies, 3 runs (10 atoms, 75 k-points): from 6 s (bands at 12 k-points) to 11 s (bands at 44 k-points) on 4 vCPUs (AMD EPYC), summing to 25 s.", "r²SCAN+SOC single point with band energies (10 atoms, 75 k-points, with a search for the band edges over many further k-points): 41 s on 16 vCPUs (Intel Xeon).", "Together these used 13 vCPU-minutes."]}}